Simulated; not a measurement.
{"formula": "Gd2Cu(SO4)2(TeO3)2", "space_group": "P-1", "property": "magnetic ordering temperature, exchange couplings and magnons", "method": {"name": "r²SCAN+U (U = 3 eV on Cu) fit to collinear orders' energies, with a classical Monte Carlo", "program": "The DFT code and UppASD 6.0.2", "known_error": "Our tests had too few crystals with such spins to give its error."}, "notes": ["These values belong to the calculated collinear order, which may well not be the real one, and another order would have others.", "The couplings are from the energies of collinear orders, with the relaxed crystal held. 14 runs were made, in cells of up to 42 atoms. The k-meshes have 27 to 45 points.", "Without a U, this fit gave KCuF₃ five times its measured temperature, so with spins on Cu its temperatures may be far too high.", "The model leaves out anisotropy, which can hold a collinear order against a small gain.", "The Curie–Weiss temperature is much rougher than an ordering temperature, and can have the wrong sign where couplings compete.", "A coupling's neighbours are the number of such pairs that an atom of its first site has, on average.", "With a U the couplings and magnons may still be too strong. Classical spins order too low, which can hide that in the temperature.", "The values leave out spin–orbit coupling.", "The remaining notes are on the crystal's structure and ground state.", "In our tests on ten oxides and oxychlorides of divalent Cu, the gap in r²SCAN with a U missed measured ones by 0.4 eV on average, and was from 1.0 too narrow to 0.4 too wide.", "r²SCAN+U can choose the wrong magnetic order, or give one to a crystal that really has none."], "caution": "Some of these results are doubtful; see the notes after them.", "structure": {"cell": {"a": 5.196, "b": 7.909, "c": 8.196, "alpha": 62.34, "beta": 74.11, "gamma": 85.33}, "sites": [["Gd", "2i", 0.0688, 0.2503, 0.5198], ["Cu", "1a", 0, 0, 0], ["Te", "2i", 0.4914, 0.7299, 0.1512], ["S", "2i", 0.2547, 0.7459, 0.7531], ["O", "2i", 0.1376, 0.747, 0.9361], ["O", "2i", 0.1465, 0.584, 0.7437], ["O", "2i", 0.1794, 0.9194, 0.5944], ["O", "2i", 0.2534, 0.928, 0.1543], ["O", "2i", 0.258, 0.5614, 0.3865], ["O", "2i", 0.2717, 0.1865, 0.7593], ["O", "2i", 0.4516, 0.2611, 0.2816]], "relaxed_in": "r²SCAN+U (U = 3 eV on Cu)", "starting_structure": "a measured one from the Crystallography Open Database"}, "values": {"curie_temperature_K": null, "mean_field_temperature_K": null, "curie_weiss_temperature_K": -0.031, "model_keeps_the_order": false, "magnon_bandwidth_meV": null, "mean_spins_with_what_they_induce_μB": {"Gd": 7.0, "Cu": 1.0}, "chief_couplings": [{"pair": "Gd–Cu", "distance_Å": 3.41, "neighbours": 1, "J_meV": 0.5}, {"pair": "Gd–Cu", "distance_Å": 5.52, "neighbours": 1, "J_meV": -0.01}, {"pair": "Gd–Gd", "distance_Å": 3.83, "neighbours": 1, "J_meV": -0.22}, {"pair": "Gd–Gd", "distance_Å": 4.25, "neighbours": 1, "J_meV": 0.09}, {"pair": "Cu–Cu", "distance_Å": 5.2, "neighbours": 2, "J_meV": -0.89}]}, "ground_state": {"method": "r²SCAN+U", "program": "dft", "energy_above_hull_meV_per_atom": 0, "magnetic_order": "ferromagnetic", "kind_of_order_is_decided_in_this_method": false}, "notes_on_the_results": {"notes": ["They are fitted to E = −Σ J e·e over pairs of unit vectors, so a positive J favours parallel spins. There are 7 couplings, out to 5.6 Å, which take in those of longer bonds. Of the couplings, 2 are too small to tell from none, and taken as none. The fit misses the energies by 0.01 meV per spin, where those energies span 1.4 meV per spin. One of the orders lies 0.76 meV per spin below the calculated order.", "All of one atom's couplings add up to: Gd +0.36, Cu −0.80 meV.", "Cooled in UppASD, the model ends in another collinear order, 0.76 meV per spin below this order. In that state the Gd–Gd pairs at 3.83 Å that are parallel in this order have a mean cosine of −1.00, and the Cu–Cu pairs at 5.20 Å that are parallel in this order have a mean cosine of −1.00.", "In a classical Monte Carlo (UppASD) the cooled state orders at 3.1 K, against 8.0 K in mean field. Since that state isn't the collinear order that was calculated, neither of its temperatures is given as a value.", "With the same couplings, quantum spins that all had one S would have mean-field and Curie–Weiss temperatures (S + 1)/S times as large as these classical ones. But the model's moments differ in size, and if the real spins do too, no such factor holds.", "The remaining notes are on the crystal's structure and ground state.", "The magnetic order is undecided, since the lowest states are too close to rank with confidence.", "The gap depends on the order: in r²SCAN+U and on the same k-points, another state, with opposed spins and no net moment, has a gap that is 0.26 eV wider."]}, "run_times": {"this_property": ["r²SCAN+U single point, 14 runs (spin-polarised): from 9 s (21 atoms, 45 k-points) to 35 s (42 atoms, 3×3×3 k-mesh) on 16 vCPUs (AMD EPYC), summing to 5.7 min.", "UppASD, classical Heisenberg Monte Carlo temperature scan with the model's ground state (3 spins and 7 couplings per cell, supercells of some thousands of spins): 30 s on 16 vCPUs (AMD EPYC).", "Together these used 99 vCPU-minutes."]}}